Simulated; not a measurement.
{"formula": "BaPd2In2", "space_group": "C2/m", "property": "orbital make-up of the electronic states", "method": {"name": "r²SCAN, with Löwdin's projections of the states", "program": "our DFT code", "known_error": "In our tests on 61 crystals, our DFT code and VASP agreed within 0.05 eV on a centre and 1 point on a share nine times in ten, but another choice of orbitals often changes a share by 10 to 60% of itself, and typically moves a centre by 0.1 eV, or by 0.3 for an early metal's d and 0.7 for a metal's p."}, "notes": ["Our DFT code projects the states on free atoms' orbitals, made orthogonal by Löwdin's method, and our own script averages over energy, so counts and shares are approximate.", "A shell's centre is the mean energy of the middle 80% of its filled states, over all its element's atoms, and its marks are the means around their 10% and 90% points. Its count includes its share of the bonds, so a formally empty shell has one too.", "Energies are from the Fermi level, and states are counted down to −12 eV, or −17 for Ba 5p, In 5s and In 5p. A shell may have gaps between its marks, so its centre is a mean and needn't be a level. Weight in a distant band can pull a mark far out, and the centre too.", "Densities of states are of both spins, and are converged to about 5%, except beside narrow peaks and in dips. Those at the Fermi level are averaged over about 0.1 eV, so beside a steep edge they take in its tail.", "The rest of the states lies in shells that aren't named, such as most elements' outer s, or in no orbital, as between the atoms. Most metals' empty p shells aren't projected on, so their neighbours' counts and shares take in part of that weight.", "The empty d shell of Ba is projected on for the shares, and not for the counts.", "The d shell of Ba is wide enough to take in part of the neighbours' states, so its weight at the Fermi level can be too high.", "These states are calculated without spin–orbit coupling, which would split Ba 5p and In 5p."], "caution": "The crystal's structure or ground state is in some doubt; see the notes after the results.", "values": {"filled_shells": {"Ba 5p": {"electrons_per_atom": 6.0, "centre_eV": -13.74, "lower_mark_eV": -13.8, "upper_mark_eV": -13.3}, "Pd 4d": {"electrons_per_atom": 9.4, "centre_eV": -2.87, "lower_mark_eV": -3.9, "upper_mark_eV": -1.9}, "In 5s": {"electrons_per_atom": 1.3, "centre_eV": -5.63, "lower_mark_eV": -7.1, "upper_mark_eV": -1.7}, "In 5p": {"electrons_per_atom": 2.2, "centre_eV": -2.33, "lower_mark_eV": -5.9, "upper_mark_eV": -0.3}}, "states_at_the_fermi_level_per_eV_per_atom": 0.49, "mean_states_per_eV_per_atom_in_ranges_from_the_fermi_level": {"−1.5 to 0 eV": 0.49, "−0.3 to 0 eV": 0.5, "0 to 0.3 eV": 0.45, "0 to 1.5 eV": 0.5}, "shares_at_the_fermi_level_percent": {"In 5p": 49, "Ba 5d": 18, "Pd 4d": 18, "In 5s": 6, "the rest": 8}, "states_at_the_fermi_level_per_eV_per_atom_of_its_element": {"Ba 5d": 0.45, "Pd 4d": 0.22, "In 5s": 0.074, "In 5p": 0.6}}, "structure": {"cell": {"a": 6.79, "b": 7.183, "c": 5.863, "beta": 117.98}, "sites": [["Ba", "2a", 0, 0, 0], ["Pd", "4h", 0, 0.2033, 0.5], ["In", "4i", 0.3812, 0, 0.6973]], "relaxed_in": "r²SCAN", "starting_structure": "a calculated one from the Alexandria database"}, "ground_state": {"method": "r²SCAN", "program": "our DFT code", "energy_above_hull_meV_per_atom": 25, "magnetic_order": "none"}, "notes_on_the_results": {"notes": ["Within 1.5 eV of the Fermi level the density of states, per eV and atom and averaged over about 0.1 eV, is highest (0.72) at −1.30 eV. It stays above half of that from −1.53 to −0.73 eV, which reaches beyond those 1.5 eV. Within 1.5 eV of the Fermi level it is lowest (0.34) at −0.65 eV.", "The remaining notes are on the crystal's structure and ground state.", "Another structure of this formula, one from Alexandria in space group P4/nmm, lies 8 meV per atom below the crystal."]}, "run_times": {"this_property": ["Our DFT code, r²SCAN single point with density of states, 2 runs (5 atoms, 448 k-points, 2,548-point k-mesh for the density of states): 35 to 40 s each on 16 vCPUs (Intel Xeon).", "Of these, the runs added for the analysis of the shells (methods run: r²SCAN) used 9.3 vCPU-minutes.", "Of these, the runs added for the analysis of the Fermi level (methods run: r²SCAN) used 11 vCPU-minutes.", "A calculation may also rest on runs that weren't added for it."]}}